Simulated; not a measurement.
{"formula": "SrCe(AsO4)2", "space_group": "I-4", "property": "refractive index and optical absorption", "method": {"name": "r²SCAN by independent particles, moved to HSE06's gap, without excitons, local fields, phonons or spin–orbit coupling", "program": "dft", "known_error": "In our tests on 54 crystals with direct gaps over 1.2 eV, it missed the refractive index measured below the gap by 3% on average, while Abbe numbers were about a quarter too high, and absorption near the edge was often only half the measured."}, "notes": ["r²SCAN misplaces the f levels of Ce, so the transitions from or to them are unreliable.", "The onsets share the error of HSE06's gap. In our three tests on gaps that end in an empty f level, HSE06 without spin–orbit coupling lay 0 to 1.1 eV above the measured optical gap.", "Coordinates of k are in the reciprocal axes of the conventional cell.", "The remaining notes are on the crystal's structure and ground state.", "The gap in r²SCAN is typically 20 to 30% too narrow, by our tests."], "caution": "Some of these results are doubtful; see the notes after them.", "structure": {"cell": {"a": 5.126, "c": 11.577}, "sites": [["Sr", "2a", 0, 0, 0], ["Ce", "2c", 0, 0.5, 0.25], ["As", "2b", 0, 0, 0.5], ["As", "2d", 0, 0.5, 0.75], ["O", "8g", 0.1257, 0.2443, 0.4178], ["O", "8g", 0.1495, 0.7458, 0.8224]], "relaxed_in": "r²SCAN", "starting_structure": "a calculated one from the Alexandria database"}, "values": {"refractive_index_at_long_wavelengths": 2.07, "electronic_permittivity": 4.27, "refractive_index_at_589_nm": 2.22, "refractive_index_at_589_nm_by_polarisation": {"across c": 2.22, "along c": 2.23}, "birefringence_at_long_wavelengths": 0.002, "birefringence_at_589_nm": 0.011, "abbe_number": 5.8, "onset_of_direct_absorption_at_1_per_μm_eV": 2.88, "onset_above_band_gap_eV": 0.02, "onset_of_direct_absorption_at_10_per_μm_eV": 2.92, "direct_absorption_at_589_nm_per_μm": 0, "efficiency_of_an_ideal_solar_cell_0.5_μm_thick_by_direct_absorption_percent": 6.0}, "ground_state": {"method": "r²SCAN", "program": "dft", "energy_above_hull_meV_per_atom": 0, "magnetic_order": "none"}, "notes_on_the_results": {"notes": ["Every transition is moved up by 1.28 eV, which makes the least direct gap 2.88 eV, as in HSE06. That is also its band gap, to within 0.02 eV.", "The transition across r²SCAN's least direct gap, at the zone-boundary point k = (0.5, 0.5, 0), is weak: its Kane energy 2|p|²/m is 0.03 eV, as a mean over polarisations (0.04 across c and 0.03 along c). That is summed over the 2 transitions within about 0.03 eV of the lowest. No transition at that point up to 3.0 eV higher has a mean Kane energy of 1 eV. But absorption is strong just above that gap, so the transition across the least direct gap doesn't describe the edge.", "Up to 10 eV, the mean ε₂, smoothed by 0.1 eV, has peaks of 4.7 at 3.1 eV and 2.1 at 7.7 eV.", "Sunlight (AM1.5G) offers 2.7 mA/cm² above the band gap of 2.86 eV, of which a film 500 nm thick on a mirror, with no reflection at its front, absorbs 2.6. With only the radiative loss of a perfect absorber with that gap, a film's efficiency would be 6.0%.", "Spin–orbit coupling, which is left out, narrows the least direct gap by 0.13 eV, and may move the onsets by as much."]}, "run_times": {"this_property": ["HSE06 single point with band energies (12 atoms, 75 k-points, bands at 6 k-points): 64 s on 16 vCPUs (Intel Xeon).", "r²SCAN single point with independent-particle optics (12 atoms, 128 k-points, 102 bands, k·p interpolation between the k-points): 60 s on 4 vCPUs (Intel Xeon).", "r²SCAN single point with independent-particle optics (12 atoms, 128 k-points, 1 k-point for the optics, 35 empty bands): 33 s on 4 vCPUs (Intel Xeon).", "Together these used 23 vCPU-minutes."]}}